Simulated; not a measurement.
{"property": "migration barrier of a dopant or an impurity", "host": "HfO2", "host_structure": "polar orthorhombic", "guest": "Si", "defect": "interstitial Si", "charge": 4, "unpaired_electrons": 0, "choice_of_charge": "A rough first look in r²SCAN tried the charges +4, +2 and 0. This one was taken as the lowest of those over part of the gap. It needn't be the stable one at a given Fermi level.", "definition": "The highest point of the lowest path that was found on which the guest can travel without end in at least one direction, counted from the defect's lowest form (a form is a relaxed local minimum), at a fixed charge and spin. As for diffusion in equilibrium, the path needn't pass through that form, though a guest that starts there has to get out of it first. The guest may take a host atom's site while that atom stays beside it (within 3.3 Å for the lowest form, unless the path has a lower one, and about 4.7 Å on the way, or 0.3 Å more in the larger cell). It leaves out the energy to form the defect, and any trapping at others.", "method": "Plane-wave PAW DFT in our DFT code, on the host's r²SCAN lattice, with the supercell fixed and all atoms free. Forms were relaxed from many starts and joined by climbing-image elastic bands, in r²SCAN at 420 eV, in 96 sites with one mean-value k-point. The search then went on from its low forms and hops in 288 sites with the Γ point. In all it took 149 relaxations and 138 bands in r²SCAN. r²SCAN's barrier is from single points on the deciding structures, at 520 eV with one mean-value k-point. HSE06's adds to each of those the change from r²SCAN to HSE06 in the 96-site cell, where both relaxed the forms and the bands. HSE06 had no search of its own. The barrier has no spin polarisation. Single points at 420 eV, with the searches' k-points, then tested the lowest form and the highest saddle against r²SCAN's triplet and, if that lay under 2.5 eV above, against a start with opposite spins. Warnings about magnetism can come from those. A charged cell has a uniform background, and no correction, which would nearly cancel in a barrier. There is no zero-point, thermal, spin–orbit or added dispersion term.", "known_errors": "Against measured barriers of interstitials, r²SCAN missed 13 in covalent semiconductors, mostly silicon, by 0.11 eV on average (at worst 0.75 too low); 5 of H, Li and He in TiO₂, SnO₂ and In₂O₃ by 0.42 eV on average (at worst 1.15 too low); and 10 loosely measured ones, most in nitrides, by 0.43 eV on average (at worst 1.15 too low). HSE06 did about as well. None was of a halogen or in HfO₂, ZrO₂ or Al₂O₃, and a measured barrier can include trapping or be along a harder direction. The search can miss a lower form or path. A second one, with other random starts and twice the effort, moved 3 of 97 barriers by over 0.1 eV. VASP, on the same structures, came within 0.02 eV of 18 r²SCAN barriers of closed-shell defects in hosts with a gap, on average, and 0.11 at worst.", "migration_barrier_eV": {"r2SCAN": 1.78, "HSE06": 1.96}, "r2SCAN_barrier_is_for_travel": "along [0 0 1]", "directions": {"about": "These are r²SCAN's as relaxed, and those by extent count from form A. Directions and planes are in the conventional cell, and stand for their equivalents, which together may span more dimensions than one path does. All but the lowest had a lighter search, and so are upper bounds.", "r2SCAN_barriers_by_extent_of_travel_eV": {"along [0 0 1]": 1.78, "within the (0 1 0) plane": 2.4, "in all three dimensions": 3.65}}, "path": {"about": "Structures and energies here are r²SCAN's as relaxed, before the final single points, and energies count from form A. A letter stands for all of a form's copies by symmetry, and a hop may be taken either way. Up to five of the lowest forms are listed, with those on the path. Other atoms than those named may lie well off their sites.", "forms": {"A": {"r2SCAN_energy_eV": 0.0, "is": "Si between the sites. Nearest to the guest are 6 O at 1.73 to 1.85 Å."}, "B": {"r2SCAN_energy_eV": 0.25, "is": "Si between the sites. Nearest to the guest are 5 O at 1.65 to 1.76 Å."}, "C": {"r2SCAN_energy_eV": 0.99, "is": "Si between the sites. Nearest to the guest are 4 O at 1.58 to 1.62 Å."}, "D": {"r2SCAN_energy_eV": 1.32, "is": "Si between the sites. Nearest to the guest are 5 O at 1.63 to 1.80 Å."}, "E": {"r2SCAN_energy_eV": 1.5, "is": "Si between the sites. Nearest to the guest are 5 O at 1.62 to 1.78 Å."}}, "hops": [{"hop": 1, "between": ["C", "A"], "largest_moves": "Si by 1.7 Å", "r2SCAN_energies_along_it_eV": [0.99, 1.66, 0.91, 0.33, 0.33, 0.0]}, {"hop": 2, "between": ["B", "C"], "largest_moves": "Si by 1.4 Å", "r2SCAN_energies_along_it_eV": [0.25, 0.63, 1.38, 1.78, 1.22, 0.99], "is_the_highest": true}, {"hop": 3, "between": ["A", "B"], "largest_moves": "O by 0.8 Å", "r2SCAN_energies_along_it_eV": [0.0, 0.13, 0.33, 0.28, 0.25]}], "a_sequence_of_hops_that_repeats": [1, 2, 3], "at_the_highest_saddle": "Nearest to the guest are 4 O at 1.61 to 1.75 Å and 1 O at 2.09 Å."}, "r2SCAN_as_relaxed_by_sites_in_the_supercell_eV": {"96": 1.86, "288": 1.78, "96, for the larger cell's form and saddle": 1.86}, "structures": {"about": "The cells are the host's r²SCAN ones. The atoms are those within 4.5 Å of the guest, in Å from it, as r²SCAN relaxed them. The saddle needn't lie beside the lowest form.", "space_group": "Pca2_1 (29)", "conventional_cell_ang": [[5.246, 0.0, 0.0], [0.0, 5.03, 0.0], [0.0, 0.0, 5.059]], "supercell_ang": [[10.493, 0.0, 10.118], [10.493, 0.0, -10.118], [0.0, 15.091, -10.118]], "lowest_form": ["Si 0.00 0.00 0.00", "O 1.23 0.81 -0.90", "O -0.38 -1.11 -1.33", "O -1.08 -1.04 0.95", "O -0.01 1.24 1.29", "O 1.25 -1.02 0.77", "O -1.21 1.18 -0.76", "Hf -2.65 -0.20 -0.17", "Hf 0.50 2.70 -0.25", "Hf 0.78 -0.03 2.70", "Hf 0.49 -2.77 -0.20", "Hf 0.84 -0.25 -2.86", "O 2.12 -1.55 -1.47", "Hf 3.12 -0.20 -0.16", "O 2.57 0.79 1.72", "O -2.88 0.86 1.60", "O -0.10 1.46 -3.43", "O -0.59 -1.28 3.56", "O -0.12 -3.49 1.60", "O -1.29 -3.52 -0.93", "Hf -1.91 2.49 2.31", "Hf -1.90 -2.55 2.31", "O -3.28 -1.62 -1.49", "O -0.80 3.75 1.04", "O 1.82 3.47 1.07", "O -3.60 -1.55 1.09", "O -0.65 3.79 -1.51", "Hf -1.87 2.46 -2.80", "O -0.78 -1.21 -3.94", "O -1.09 1.29 3.86", "Hf -1.85 -2.62 -2.75", "O 3.89 1.48 -0.92", "O 2.02 3.45 -1.48", "O -4.08 0.86 -1.02", "O 2.06 -1.51 3.46", "O 2.54 0.77 -3.45", "O -2.72 0.75 -3.43"], "highest_saddle": ["Si 0.00 0.00 0.00", "O 1.45 0.42 0.56", "O -1.17 1.04 0.44", "O -0.17 -1.51 -0.60", "O 0.14 0.80 -1.55", "O -0.41 -1.14 1.71", "Hf 1.26 -0.88 -2.10", "Hf -2.35 -0.63 1.12", "Hf 0.75 2.40 1.04", "O 2.31 -1.84 -0.55", "O 0.21 1.27 2.82", "Hf -1.68 2.10 -1.65", "Hf 0.71 -2.99 0.88", "O -2.41 0.38 -2.37", "O -0.41 3.43 -0.38", "O -0.47 -1.59 -3.07", "O 2.11 -1.96 2.06", "Hf 1.07 -0.51 3.34", "Hf 3.40 -0.63 0.88", "O -2.98 -1.97 -0.37", "O 2.81 0.35 -2.42", "O -3.74 0.44 0.14", "Hf -1.60 -2.97 -1.73", "O 2.27 3.05 -0.36", "O -2.55 0.40 2.86", "O 2.86 0.39 2.74", "O -1.06 -3.85 0.12", "O -0.53 3.57 2.16", "O 4.13 1.09 0.15", "O -3.00 3.04 -0.39", "Hf -1.58 2.15 3.44", "O -0.50 3.23 -2.93", "O 2.14 3.16 2.20", "O -3.26 -2.00 2.25", "O 2.26 -2.21 -3.15"]}, "warnings_in_any_run_including_those_set_aside": {"cutoff_below_recommended": "The cutoff of 420 eV is below the recommended 500 eV.", "changed_orbitals": "An atom's p, d or f electrons moved to other orbitals or atoms between two SCF runs.", "lost_moment": "An atom or the cell lost its initial magnetic moment.", "neb_end_point": "The first end point is at least 0.034 eV higher than another geometry on the same side of the energy maximum, so the barrier from this end point is underestimated.", "barrier_in_doubt": "The path is highest at an end point, so it has no barrier, to the accuracy of force_tolerance."}, "run_times": ["a first look at one charge, with several r²SCAN relaxations side by side, in our DFT code (97 atoms): 756 s on 16 vCPUs (AMD EPYC).", "a stretch of the search, which is many r²SCAN relaxations and elastic bands, in our DFT code, 7 runs (97 to 289 atoms): 862 to 6,698 s each on 16 vCPUs (AMD EPYC).", "r²SCAN single point, in our DFT code, 2 runs (97 atoms): 29 to 47 s each on 16 vCPUs (AMD EPYC).", "r²SCAN single point, at the higher cutoff and on the finer mesh, in our DFT code, 3 runs (289 atoms): 207 to 214 s each on 16 vCPUs (AMD EPYC).", "relaxations in r²SCAN and then in HSE06, in our DFT code (97 atoms): 156 s on 16 vCPUs (AMD EPYC).", "elastic bands in r²SCAN and then in HSE06, with their ends' relaxations, in our DFT code, 2 runs (97 atoms): 757 s each on 16 vCPUs (AMD EPYC).", "HSE06 single point, in our DFT code (97 atoms): 82 s on 16 vCPUs (AMD EPYC).", "r²SCAN single points that test a closed shell against spin-polarised states, in our DFT code, 3 runs (97 to 289 atoms): 83 to 406 s each on 16 vCPUs (AMD EPYC)."]}